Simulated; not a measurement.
{"formula": "AgBiPdS3", "space_group": "P2_12_12_1", "property": "orbital make-up of the electronic states", "method": {"name": "r²SCAN, with Löwdin's projections of the states", "program": "our DFT code", "known_error": "In our tests on 61 crystals, our DFT code and VASP agreed within 0.05 eV on a centre and 1 point on a share nine times in ten, but another choice of orbitals often changes a share by 10 to 60% of itself, and typically moves a centre by 0.1 eV, or by 0.3 for an early metal's d and 0.7 for a metal's p."}, "notes": ["Our DFT code projects the states on free atoms' orbitals, made orthogonal by Löwdin's method, and our own script averages over energy, so counts and shares are approximate.", "A shell's centre is the mean energy of the middle 80% of its filled states, over all its element's atoms, and its marks are the means around their 10% and 90% points. Its count includes its share of the bonds, so a formally empty shell has one too.", "Energies are from the valence-band top, and states are counted down to −12 eV, or −17 for Bi 6s, Bi 6p and S 3p. A shell may have gaps between its marks, so its centre is a mean and needn't be a level. Weight in a distant band can pull a mark far out, and the centre too.", "The shares of the highest filled and the lowest empty state are means over any states that are degenerate with them. Those within 0.3 eV can differ, since a flatter band nearby can outweigh that state.", "The rest of the states lies in shells that aren't named, such as most elements' outer s, or in no orbital, as between the atoms. Most metals' empty p shells aren't projected on, so their neighbours' counts and shares take in part of that weight.", "These states are calculated without spin–orbit coupling, which would split Bi 6p.", "The remaining notes are on the crystal's structure and ground state.", "r²SCAN puts Cu's and Ag's filled d levels too high, so such a compound's gap is typically 0.6 to 1.1 eV too narrow, and can close."], "caution": "The crystal's structure or ground state is in some doubt; see the notes after the results.", "values": {"filled_shells": {"Ag 4d": {"electrons_per_atom": 9.8, "centre_eV": -3.39, "lower_mark_eV": -4.8, "upper_mark_eV": -1.5}, "Bi 6s": {"electrons_per_atom": 1.9, "centre_eV": -10.49, "lower_mark_eV": -14.2, "upper_mark_eV": -4.6}, "Bi 6p": {"electrons_per_atom": 2.3, "centre_eV": null, "lower_mark_eV": null, "upper_mark_eV": -1.3}, "Pd 4d": {"electrons_per_atom": 8.9, "centre_eV": -2.84, "lower_mark_eV": -5.2, "upper_mark_eV": -1.2}, "S 3p": {"electrons_per_atom": 4.6, "centre_eV": -3.15, "lower_mark_eV": -5.4, "upper_mark_eV": -0.7}}, "shares_within_0.3_eV_of_the_valence_band_top_percent": {"S 3p": 62, "Ag 4d": 17, "Pd 4d": 14, "Bi 6p": 2, "Bi 6s": 1, "the rest": 4}, "shares_within_0.3_eV_of_the_conduction_band_bottom_percent": {"S 3p": 41, "Pd 4d": 26, "Bi 6p": 16, "Ag 4d": 3, "the rest": 14}, "shares_of_the_highest_filled_state_percent": {"S 3p": 64, "Ag 4d": 18, "Pd 4d": 14, "Bi 6p": 1, "the rest": 3}, "shares_of_the_lowest_empty_state_percent": {"S 3p": 32, "Pd 4d": 26, "Bi 6p": 20, "Ag 4d": 3, "the rest": 18}}, "structure": {"cell": {"a": 4.748, "b": 8.085, "c": 13.788}, "sites": [["Ag", "4a", 0.0416, 0.1647, 0.441], ["Bi", "4a", 0.0518, 0.1586, 0.1237], ["Pd", "4a", 0.0114, 0.6017, 0.7452], ["S", "4a", 0.1827, 0.1114, 0.9138], ["S", "4a", 0.2346, 0.3475, 0.7131], ["S", "4a", 0.1868, 0.5794, 0.9023]], "relaxed_in": "r²SCAN", "starting_structure": "a calculated one from the Open Quantum Materials Database"}, "ground_state": {"method": "r²SCAN", "program": "our DFT code", "energy_above_hull_meV_per_atom": 13, "magnetic_order": "none"}, "notes_on_the_results": {"notes": ["Part of Bi 6p lies far down, among the s bands, which pull its lower mark down to −11.0 eV, and can pull its centre too, which comes out at −4.08 eV, so neither is given as a value.", "The remaining notes are on the crystal's structure and ground state.", "The crystal's relaxation moved far from the starting structure.", "The ground state's band edges weren't searched for again with spin–orbit coupling, so its gap with that may be too wide."]}, "run_times": {"this_property": ["Our DFT code, r²SCAN single point with density of states (24 atoms, 72 k-points, 336-point k-mesh for the density of states): 2.1 min on 16 vCPUs (AMD EPYC)."]}}